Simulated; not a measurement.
{"formula": "YAgHgCd", "space_group": "F-43m", "property": "orbital make-up of the electronic states", "method": {"name": "r²SCAN, with Löwdin's projections of the states", "program": "our DFT code", "known_error": "In our tests on 61 crystals, our DFT code and VASP agreed within 0.05 eV on a centre and 1 point on a share nine times in ten, but another choice of orbitals often changes a share by 10 to 60% of itself, and typically moves a centre by 0.1 eV, or by 0.3 for an early metal's d and 0.7 for a metal's p."}, "notes": ["Our DFT code projects the states on free atoms' orbitals, made orthogonal by Löwdin's method, and our own script averages over energy, so counts and shares are approximate.", "A shell's centre is the mean energy of the middle 80% of its filled states, over all its element's atoms, and its marks are the means around their 10% and 90% points. Its count includes its share of the bonds, so a formally empty shell has one too.", "In our tests against measurement (in arXiv:1505.05245 and arXiv:2007.11150), r²SCAN put the d states of Zn and Cd 1.6 to 3.2 eV too high.", "Energies are from the Fermi level, and states are counted down to −12 eV, or −17 for Y 4d, Hg 5d and Cd 4d. A shell may have gaps between its marks, so its centre is a mean and needn't be a level. Weight in a distant band can pull a mark far out, and the centre too.", "Densities of states are of both spins, and are converged to about 5%, except beside narrow peaks and in dips. Those at the Fermi level are averaged over about 0.1 eV, so beside a steep edge they take in its tail.", "The rest of the states lies in shells that aren't named, such as most elements' outer s, or in no orbital, as between the atoms. Most metals' empty p shells aren't projected on, so their neighbours' counts and shares take in part of that weight.", "The d shell of Y is wide enough to take in part of the neighbours' states, so its weight in the filled states and at the Fermi level can be too high.", "These states are calculated without spin–orbit coupling, which would split Hg 5d."], "values": {"filled_shells": {"Y 4d": {"electrons_per_atom": 2.8, "centre_eV": -2.06, "lower_mark_eV": -6.5, "upper_mark_eV": -0.2}, "Ag 4d": {"electrons_per_atom": 9.8, "centre_eV": -5.03, "lower_mark_eV": -5.5, "upper_mark_eV": -4.5}, "Hg 5d": {"electrons_per_atom": 9.9, "centre_eV": -7.77, "lower_mark_eV": -8.3, "upper_mark_eV": -7.5}, "Cd 4d": {"electrons_per_atom": 10.0, "centre_eV": -9.09, "lower_mark_eV": -9.2, "upper_mark_eV": -8.4}}, "states_at_the_fermi_level_per_eV_per_atom": 0.38, "mean_states_per_eV_per_atom_in_ranges_from_the_fermi_level": {"−1.5 to 0 eV": 0.46, "−0.3 to 0 eV": 0.5, "0 to 0.3 eV": 0.31, "0 to 1.5 eV": 0.31}, "shares_at_the_fermi_level_percent": {"Y 4d": 60, "Ag 4d": 3, "Hg 5d": 1, "Cd 4d": 1, "the rest": 35}, "states_at_the_fermi_level_per_eV_per_atom_of_its_element": {"Y 4d": 0.91, "Ag 4d": 0.042, "Hg 5d": 0.018, "Cd 4d": 0.009}}, "structure": {"cell": {"a": 7.027}, "sites": [["Y", "4a", 0, 0, 0], ["Ag", "4c", 0.25, 0.25, 0.25], ["Hg", "4d", 0.75, 0.75, 0.75], ["Cd", "4b", 0.5, 0.5, 0.5]], "relaxed_in": "r²SCAN", "starting_structure": "a calculated one from the Alexandria database"}, "ground_state": {"method": "r²SCAN", "program": "our DFT code", "energy_above_hull_meV_per_atom": 0, "magnetic_order": "none"}, "notes_on_the_results": {"notes": ["Within 1.5 eV of the Fermi level the density of states, per eV and atom and averaged over about 0.1 eV, is highest (0.61) at −0.35 eV. It stays above half of that from −1.28 to +0.18 eV. Within 1.5 eV of the Fermi level it is lowest (0.21) at +0.55 eV."]}, "run_times": {"this_property": ["Our DFT code, r²SCAN single point with density of states (4 atoms, 9×9×9 k-mesh, 16×16×16 k-mesh for the density of states): 24 s on 4 vCPUs (Intel Xeon)."]}}